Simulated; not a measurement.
{"what": "The passage of one N atom through graphene with a Stone–Wales defect.", "series": ["Non-metal atoms through graphene with a Stone–Wales defect (the atom changes)", "N atoms through openings in graphene (the opening changes)", "N atoms through sheets with a Stone–Wales defect (the sheet changes)"], "method": "Plane-wave PAW DFT in VASP 6.6.1, with Gaussian smearing of 0.05 eV, and a correction of the energy for the cell's dipole. Structures, and every value that names no other method, are from r²SCAN+rVV10 on a shifted 2×2 k-mesh, at its own lattice constant. Structures, paths and vibrations are on quicker settings (450 eV, coarser grids and softer datasets), and the values under energies are single points at 500 eV. At each minimum and top the next lower total moment was tried too. So was the next higher, if the free guest and the empty sheet have that much, if moments were opposed, or if the gap for turning a spin was under 1.2 eV. Where a low-lying state had two or more unpaired electrons on separate atoms, one start with those opposed was tried as well. Each value under energies includes the change that r²SCAN+rVV10 gave on a shifted 4×4 k-mesh. The periodic cell is neutral, with one guest, and the sheet free-standing, with no substrate or field. Spin is collinear, with no spin–orbit coupling. Energies are static, with no zero-point or thermal terms, except where they say so.", "search": "The learned potential PET-MAD-S 1.6 proposed the structures: it dropped the atom on up to ten spots of each face (or of one, where they're alike) and put it at 16 random places in the sheet, all within 2.5 Å of the defect's middle, and relaxed 4 ways through, of which 1 had its minima relaxed in DFT. The minima and tops given here were then relaxed in r²SCAN+rVV10, with every atom free and the cell fixed, by our own optimiser. A hop's images were roughly relaxed across it, each with a spring to its proposed place, and its saddle was then converged with no spring. A saddle's order was tested only in the guest's own vibrations. The atom was also dropped into the widest channel in r²SCAN+rVV10 itself, and straight over the potential's best landing if that lay within the sheet and no other drop had reached it. The path is the lowest over all those hops, which may be joined through copies by symmetry. Hops that looked far lower than the highest weren't climbed. No path was tried on which the atom stays behind in place of one of the sheet's, or carries one away, so a lower route may exist.", "lab_check": "This kind missed its only measured barrier: r²SCAN+rVV10 gives 4.2 eV for H through flat graphene, four times the 1.0 eV that one lab infers for it (Sun et al., arXiv:1912.09220), perhaps of another process. H's binding to graphene is within 3% of a value inferred from its lifetime on graphite, and Si's bond in graphene's vacancy within 4% of its imaged length. Six of seven observed sites or moments are right. The exception is H on h-BN, which is seen on B in a thin film, and here rests unbonded. Nothing is checked for the chalcogenides, or for a barrier at a defect.", "known_errors": "The search can miss a lower path or minimum. Two random cases that were searched again, harder and from another seed, gave the same within 1 meV, which is too few to say how often. The cell's size is still untested for atoms. The other functionals are at the main one's lattice constant, so part of their spread is strain. In graphene and h-BN, RPBE gains about 0.8 eV for each Å by which the sheet's bonds lengthen in all, which can be most of a low barrier, and rev-vdW-DF2 a third of that. ", "definitions": "A minimum counts if the guest has pulled none of the sheet's atoms from its place and lies within 3.3 Å of the defect's axis, or else only where no other was found. A landing is the lowest such one that an atom dropped from that side relaxed into, which can lie within the sheet, or any lower one on the paths at over 0.5 Å from the middle on that side, if the way from there has the same top. A barrier is the path's top over that landing, so it leaves out the energy to get away again afterwards. The binding energy is the free atom's and the empty sheet's, less that of the deepest minimum that counts, which needn't lie on the path. A height is over the sheet's middle plane, as that lies about the atom. ", "empty_sheet": {"cell": "C72", "lattice_constant_A": 2.456, "faces_are_alike": true, "widest_straight_channel_radius_to_the_nuclei_A": 1.5, "buckling_A": 1.26, "cell_moment_muB": 0, "about": "It was relaxed from the lowest form that an earlier search, in our DFT code, had found from starts near the plain cut. One whose atoms have hopped to other sites could be lower.", "largest_move_as_the_opening_relaxed_A": 0.67}, "free_atom_moment_muB": {"r²SCAN+rVV10": 3.0, "HSE06+D3(BJ)": 3.0, "rev-vdW-DF2": 3.0, "RPBE+D3(0)": 3.0}, "outcome": "In the atom's deepest minimum every ring of the sheet is a hexagon again, with one atom left over, which needn't be the guest, so the defect is gone. The lowest path that was found goes by way of that healed sheet, so its top is no barrier for passing through the defect, and neither that nor a binding energy is given.", "landing_from_above": {"height_A": 1.26, "nearest_neighbours_A": {"C": [1.34, 1.39]}, "moment_in_the_guest's_paw_sphere_muB": 0.36, "guest_bader_charge_e": -1.12, "largest_move_of_a_sheet_atom_A": 1.42, "sheet_bonds_opened": ["C–C from 1.47 to 2.14 Å"], "cell_moment_muB": {"r²SCAN+rVV10": 1.0, "HSE06+D3(BJ)": 1.0, "rev-vdW-DF2": 1.0, "RPBE+D3(0)": 1.0}}, "deepest_minimum": {"nearest_neighbours_A": {"C": [1.39, 1.39, 1.46]}, "moment_in_the_guest's_paw_sphere_muB": 0.03, "guest_bader_charge_e": -1.28, "largest_move_of_a_sheet_atom_A": 2.25, "sheet_bonds_opened": ["C–C from 1.47 to 2.43 Å", "C–C from 1.47 to 3.00 Å"], "sheet_bonds_made": ["C–C from 2.46 to 1.60 Å"], "cell_moment_muB": {"r²SCAN+rVV10": 1.0, "HSE06+D3(BJ)": 1.0, "rev-vdW-DF2": 1.0, "RPBE+D3(0)": 1.0}}, "top_of_the_path": {"height_A": 0.82, "nearest_neighbours_A": {"C": [1.38, 1.39]}, "moment_in_the_guest's_paw_sphere_muB": 0.15, "guest_bader_charge_e": -1.08, "largest_move_of_a_sheet_atom_A": 1.26, "sheet_bonds_opened": ["C–C from 1.47 to 2.20 Å"], "cell_moment_muB": {"r²SCAN+rVV10": 1.0, "HSE06+D3(BJ)": 1.0, "rev-vdW-DF2": 0.96, "RPBE+D3(0)": 0.98}, "energy_of_deforming_the_sheet_alone_eV": 5.36}, "path": {"about": "From above to below, in r²SCAN+rVV10 on the quicker settings and the coarser mesh. Energies count from the landing from above, and the images' include the smearing's entropy. Images are only roughly relaxed, on springs, and can lie a few per cent over a saddle. Of two humps in a hop that mirror each other only one was climbed.", "steps": [{"minimum_eV": 0.0, "height_A": 1.26, "nearest_neighbours_A": {"C": [1.34, 1.39]}}, {"hop": "climbed", "top_eV": 1.36, "images_height_A": [1.26, 1.17, 0.82, 0.48, 0.18], "images_eV": [0.0, 0.32, 1.36, -0.53, -0.98], "images_cell_moment_muB": [1.0, 1.0, 1.0, 1.0, 1.0]}, {"minimum_eV": -0.98, "height_A": 0.18, "nearest_neighbours_A": {"C": [1.39, 1.39, 1.46]}}, {"hop": "climbed", "top_eV": 1.34, "images_height_A": [0.18, 0.24, 0.15, -0.07, -0.21, -0.38, -0.18], "images_eV": [-0.98, -0.17, 1.08, 1.34, -0.1, -0.25, -0.98], "images_cell_moment_muB": [1.0, 1.0, 1.0, 1.0, 1.0, 1.0, 1.0]}, {"minimum_eV": -0.98, "height_A": -0.18, "nearest_neighbours_A": {"C": [1.39, 1.39, 1.46]}}, {"hop": "a copy of another by symmetry", "top_eV": 1.36, "images_height_A": [-0.18, -0.48, -0.82, -1.17, -1.26], "images_eV": [-0.98, -0.53, 1.36, 0.32, 0.0], "images_cell_moment_muB": [1.0, 1.0, 1.0, 1.0, 1.0]}, {"minimum_eV": 0.0, "height_A": -1.26, "nearest_neighbours_A": {"C": [1.34, 1.39]}}], "crosses_this_far_from_the_axis_A": 0.7}, "structures": {"about": "Cartesian positions in Å, from r²SCAN+rVV10, of the guest and then of 24 of the sheet's atoms about its way.", "cell": [[14.737, 0.0, 0.0], [-7.368, 12.762, 0.0], [0.0, 0.0, 14.0]], "empty": ["C -0.31 -0.54 -0.23", "C 0.31 0.54 0.23", "C -1.69 2.41 0.22", "C -0.36 1.84 0.39", "C -1.77 3.87 0.26", "C 0.36 -1.84 -0.39", "C 1.69 -2.41 -0.22", "C 1.77 0.61 0.39", "C 2.93 -0.25 0.22", "C 0.72 2.67 0.63", "C 1.95 1.96 0.63", "C 0.66 4.05 0.57", "C 2.92 -1.69 0.00", "C 3.17 2.60 0.57", "C -4.24 -0.40 -0.26", "C -4.34 -1.82 -0.39", "C -3.17 -2.60 -0.57", "C -2.93 0.25 -0.22", "C -1.77 -0.61 -0.39", "C -4.18 2.41 0.00", "C -2.92 1.69 0.00", "C -0.66 -4.05 -0.57", "C -1.95 -1.96 -0.63", "C -0.72 -2.67 -0.63"], "landing_from_above": ["N -1.04 -0.08 1.75", "C 0.09 -0.49 1.04", "C 0.42 0.49 0.17", "C -1.69 2.37 0.15", "C -0.34 1.77 -0.03", "C -1.77 3.82 -0.02", "C 0.49 -1.87 0.80", "C 1.76 -2.44 0.43", "C 1.81 0.57 -0.26", "C 2.97 -0.27 -0.11", "C 0.69 2.60 -0.47", "C 1.94 1.91 -0.58", "C 0.64 3.98 -0.50", "C 2.97 -1.70 0.16", "C 3.15 2.57 -0.62", "C -4.35 -0.39 0.31", "C -4.36 -1.81 0.21", "C -3.14 -2.55 0.27", "C -3.14 0.29 0.59", "C -2.05 -0.54 1.00", "C -4.23 2.43 0.19", "C -2.98 1.70 0.36", "C -0.66 -3.97 0.36", "C -1.96 -1.91 0.62", "C -0.71 -2.61 0.68"], "deepest_minimum": ["N -0.68 0.37 -0.10", "C 0.49 -0.37 -0.56", "C 1.11 0.06 -1.83", "C -1.87 2.47 0.01", "C -0.65 1.75 -0.09", "C -1.86 3.90 0.03", "C 0.57 -1.78 -0.17", "C 1.80 -2.47 -0.14", "C 1.88 0.40 -0.53", "C 3.07 -0.36 -0.20", "C 0.59 2.47 -0.11", "C 1.83 1.79 -0.17", "C 0.58 3.89 -0.01", "C 3.05 -1.76 -0.16", "C 3.05 2.49 -0.02", "C -4.32 -0.35 0.10", "C -4.32 -1.77 0.10", "C -3.09 -2.47 0.07", "C -3.09 0.36 0.07", "C -1.87 -0.34 0.00", "C -4.32 2.49 0.09", "C -3.10 1.78 0.06", "C -0.64 -3.90 0.06", "C -1.86 -1.76 0.01", "C -0.63 -2.48 -0.01"], "top_of_the_path": ["N -0.74 0.24 0.75", "C 0.18 -0.48 0.00", "C 0.45 0.39 -1.01", "C -1.77 2.39 -0.29", "C -0.44 1.66 -0.34", "C -1.80 3.83 -0.23", "C 0.52 -1.84 0.21", "C 1.77 -2.46 -0.08", "C 1.87 0.58 -0.68", "C 3.01 -0.28 -0.48", "C 0.68 2.54 -0.12", "C 1.93 1.91 -0.25", "C 0.63 3.93 0.00", "C 2.99 -1.72 -0.33", "C 3.14 2.56 -0.06", "C -4.33 -0.38 0.18", "C -4.35 -1.79 0.28", "C -3.13 -2.51 0.41", "C -3.10 0.33 0.23", "C -1.95 -0.41 0.55", "C -4.26 2.45 -0.08", "C -3.02 1.73 -0.07", "C -0.64 -3.94 0.38", "C -1.91 -1.82 0.52", "C -0.66 -2.54 0.48"]}, "run_times": ["r²SCAN+rVV10 relaxations of the perfect sheet's unit in VASP, at eight lattice constants (2 atoms): 292 s on 8 vCPUs (AMD EPYC).", "r²SCAN+rVV10 relaxation in VASP, with any trials of other spin states, 6 runs (72 to 73 atoms): 642 to 8,848 s each on 16 vCPUs (AMD EPYC).", "a search for resting places and paths, by the learned potential PET-MAD-S 1.6 (73 atoms): 846 s on 8 vCPUs (AMD EPYC).", "r²SCAN+rVV10 relaxation of one image across its path, in VASP, 9 runs (73 atoms): 1,544 to 5,356 s each on 16 vCPUs (AMD EPYC, Intel Xeon).", "r²SCAN+rVV10 search for a saddle in VASP, with the guest's vibrations and any trials of other spin states there, 2 runs (73 atoms): 5,082 to 10,784 s each on 16 vCPUs (AMD EPYC).", "single points in VASP, with any trials of other spin states, by r²SCAN+rVV10, rev-vdW-DF2, RPBE+D3(0), 4 runs (72 to 73 atoms): 1,383 to 10,268 s each on 16 vCPUs (AMD EPYC).", "single points in VASP, with any trials of other spin states, by r²SCAN+rVV10, HSE06+D3(BJ), 4 runs (72 to 73 atoms): 1,512 to 6,532 s each on 32 vCPUs (AMD EPYC, Intel Xeon).", "single points in VASP, with any trials of other spin states, by r²SCAN+rVV10 (72 atoms): 1,866 s on 16 vCPUs (AMD EPYC).", "the guest's vibrations by finite differences, in r²SCAN+rVV10, in VASP (73 atoms): 1,833 s on 16 vCPUs (AMD EPYC).", "single points in VASP, with any trials of other spin states, by r²SCAN+rVV10, rev-vdW-DF2, RPBE+D3(0), 2 runs (1 to 2 atoms): 185 to 362 s each on 8 vCPUs (AMD EPYC, Intel Xeon).", "single points in VASP, with any trials of other spin states, by r²SCAN+rVV10, HSE06+D3(BJ), 2 runs (1 to 2 atoms): 123 to 265 s each on 8 vCPUs (AMD EPYC, Intel Xeon).", "single points in VASP, with any trials of other spin states, by r²SCAN+rVV10 (1 atoms): 145 s on 8 vCPUs (AMD EPYC).", "r²SCAN+rVV10 relaxation in VASP, with any trials of other spin states (2 atoms): 235 s on 8 vCPUs (AMD EPYC)."]}